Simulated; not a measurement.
{"formula": "Cd2TeO5", "space_group": "C2/c", "property": "band gap", "method": {"name": "HSE06, without phonons or spin–orbit coupling, but for the values that name the coupling", "program": "dft", "known_error": "In our tests on 31 oxides and halides of Zn, Cd, Ga, In, Ge, Sn or Sb, HSE06's gap was nearly always narrower than the measured one, by 0.55 eV on average."}, "notes": ["The change that spin–orbit coupling makes to the gap is from HSE06 made self-consistent with it."], "structure": {"cell": {"a": 11.068, "b": 5.331, "c": 7.458, "beta": 110.57}, "sites": [["Cd", "8f", 0.1626, 0.4754, 0.3166], ["Te", "4a", 0, 0, 0], ["O", "4e", 0, 0.1301, 0.25], ["O", "8f", 0.113, 0.2702, 0.0128], ["O", "8f", 0.1486, 0.2108, 0.6098]], "relaxed_in": "r²SCAN", "starting_structure": "a calculated one from the Alexandria database"}, "values": {"band_gap_eV": 2.25, "gap_type": "direct", "valence_top_at": "Γ", "conduction_bottom_at": "Γ", "least_direct_gap_eV": 2.25, "band_gap_with_spin_orbit_eV": 2.25, "least_direct_gap_with_spin_orbit_eV": 2.25}, "ground_state": {"method": "r²SCAN", "program": "dft", "energy_above_hull_meV_per_atom": 13, "band_gap_eV": 1.2, "band_gap_with_spin_orbit_eV": 1.21, "magnetic_order": "none"}, "run_times": {"this_property": ["HSE06 single point with band energies (16 atoms, 75 k-points, bands at 5 k-points): 33 s on 16 vCPUs (AMD EPYC).", "HSE06 single point (16 atoms, 30 k-points): 13 s on 16 vCPUs (Intel Xeon 6975P-C).", "HSE06+SOC single point (16 atoms, 30 k-points): 2.9 min on 16 vCPUs (Intel Xeon).", "Together these used 58 vCPU-minutes."]}}